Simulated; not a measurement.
{"formula": "Ba2GaBi5", "space_group": "I4mm", "property": "Bader charges", "method": {"name": "r²SCAN+rVV10, with Bader's analysis of the density", "program": "our DFT code", "known_error": "In our tests on over 100 crystals, our DFT code's and VASP's mean charges of an element differed by 0.01 e in the median, and by about 0.3 e at most, in perchlorates, where our DFT code's match a calculation with all the electrons."}, "notes": ["Sites are numbered by element in the order of the structure's list, and are given only where an element's atoms differ by 0.05 e or more.", "A Bader charge is not an oxidation state: in a salt it's usually smaller, and in an alloy it also counts how the atoms share the space.", "Our own script averages the atoms' charges, and gives any maximum of the density on a bond between two like atoms of a non-metal or metalloid to those atoms.", "Electrons between the atoms, as in an electride, count as an atom's unless the density has a maximum there.", "The values leave out spin–orbit coupling."], "caution": "The crystal's structure or ground state is in some doubt; see the notes after the results.", "values": {"mean_charges_e": {"Ba": 1.26, "Ga": -0.13, "Bi": -0.48}, "charges_of_unlike_sites_e": {"Bi1": -0.33, "Bi2": -0.52}, "mean_basin_volumes_Å3": {"Ba": 29.2, "Ga": 29.0, "Bi": 38.6}}, "structure": {"cell": {"a": 7.235, "c": 10.715}, "sites": [["Ba", "4b", 0, 0.5, 0], ["Ga", "2a", 0, 0, 0.1056], ["Bi", "2a", 0, 0, 0.3913], ["Bi", "8c", 0.2251, 0.2251, 0.7481]], "relaxed_in": "r²SCAN+rVV10", "starting_structure": "a calculated one from the Alexandria database"}, "ground_state": {"method": "r²SCAN+rVV10", "program": "our DFT code", "energy_above_hull_meV_per_atom": 109, "magnetic_order": "none"}, "notes_on_the_results": {"notes": ["The remaining notes are on the crystal's structure and ground state.", "The crystal's relaxation moved far from the starting structure.", "Started from a learned potential's guess instead, DFT relaxes the crystal into another form, with space group I4mm and 33.20 Å³ per atom, which is 16 meV per atom lower, and which the energy above the hull doesn't count."]}, "run_times": {"this_property": ["Our DFT code, r²SCAN+rVV10 single point with Bader charges (8 atoms, 7×7×7 k-mesh): 49 s on 4 vCPUs (AMD EPYC)."]}}